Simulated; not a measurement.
{"formula": "BaLa5P6", "space_group": "C2/m", "property": "electric field gradients and quadrupole couplings", "method": {"name": "r²SCAN+rVV10", "program": "dft", "known_error": "In our tests on 74 crystals, 83 quadrupole couplings of various elements lay typically 10% from the measured ones, and within 25% four times in five, though small ones can be far off."}, "notes": ["The gradients are for atoms at rest. Vzz is the tensor's principal value of largest size. A coupling is the size of eQVzz/h, for the isotope's tabulated quadrupole moment Q (Stone, IAEA, INDC(NDS)-0833, 2021). A site's number counts its element's sites in the structure's order."], "structure": {"cell": {"a": 7.503, "b": 13.001, "c": 7.487, "beta": 109.55}, "sites": [["Ba", "2a", 0, 0, 0], ["La", "2d", 0, 0.5, 0.5], ["La", "4g", 0, 0.3325, 0], ["La", "4h", 0, 0.1649, 0.5], ["P", "4i", 0.2625, 0, 0.7417], ["P", "8j", 0.2394, 0.3256, 0.7426]], "relaxed_in": "r²SCAN+rVV10", "starting_structure": "a guess, made by putting other elements into a known structure and scaling its cell"}, "values": {"sites": {"Ba": {"Vzz_1e21_V_per_m2": 1.07, "asymmetry": 0.67, "isotope": "137Ba", "quadrupole_coupling_size_MHz": 6.11, "highest_NQR_line_MHz": 3.28}, "La1": {"Vzz_1e21_V_per_m2": -6.41, "asymmetry": 0.57, "Vzz_axis": "towards a neighbouring P", "isotope": "139La", "quadrupole_coupling_size_MHz": 32.0, "highest_NQR_line_MHz": 6.61}, "La2": {"Vzz_1e21_V_per_m2": -1.68, "asymmetry": 0.2, "Vzz_axis": "at 50° to its shortest bond (to P)", "isotope": "139La", "quadrupole_coupling_size_MHz": 8.39, "highest_NQR_line_MHz": 1.79}, "La3": {"Vzz_1e21_V_per_m2": 3.85, "asymmetry": 0.15, "Vzz_axis": "at 81° to its shortest bond (to P)", "isotope": "139La", "quadrupole_coupling_size_MHz": 19.2, "highest_NQR_line_MHz": 4.1}, "P1": {"Vzz_1e21_V_per_m2": null}, "P2": {"Vzz_1e21_V_per_m2": -0.64, "asymmetry": 0.51}}}, "ground_state": {"method": "r²SCAN+rVV10", "program": "dft", "energy_above_hull_meV_per_atom": 86, "magnetic_order": "none"}, "notes_on_the_results": {"notes": ["In 10²¹ V/m², Vzz comes out as +0.61 (asymmetry 0.64) at P1. That isn't given as a value, since it changes much with the k-points.", "At Ba and P2, a coarser mesh of k-points may change the gradient by up to a quarter, or by 0.04 × 10²¹ V/m² where it is small."]}, "run_times": {"this_property": ["r²SCAN+rVV10 single point with electric field gradients, 2 runs (12 atoms): 13 s (288 k-points) and 23 s (576 k-points) on 16 vCPUs (AMD EPYC)."]}}